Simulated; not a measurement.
{"formula": "KV2O4(IO3)3", "space_group": "Ima2", "property": "relaxed structure and ground state", "method": {"name": "AM05", "program": "VASP 6.6.1", "in_general": "The crystal is relaxed with density functional theory in VASP, a plane-wave PAW code, using AM05, a GGA functional, with spin. DFT starts from a learned potential's guess (PET-MAD or PET-OMat) where that lies near the starting structure, and from the starting structure too where the guess goes far. A few collinear magnetic orders are tried wherever a moment survives, and the relaxation keeps the starting symmetry unless such an order lowers it. All this is at 0 K, for perfectly ordered crystals, without zero-point energy, spin–orbit coupling, a Hubbard U or long-range dispersion forces. VASP gives the energies, forces and stresses, and our own optimiser moves the atoms and the cell, with the stress corrected for the finite cutoff."}, "structure": {"cell": {"a": 13.788, "b": 10.368, "c": 8.024}, "sites": [["K", "4b", 0.25, 0.1029, 0.0079], ["V", "8c", 0.1288, 0.018, 0.4615], ["I", "4b", 0.25, 0.7233, 0.2111], ["I", "8c", 0.01, 0.2467, 0.2297], ["O", "4a", 0, 0, 0.5045], ["O", "4b", 0.25, 0.5166, 0.882], ["O", "4b", 0.25, 0.656, 0.418], ["O", "8c", 0.0337, 0.1632, 0.917], ["O", "8c", 0.1017, 0.1137, 0.2596], ["O", "8c", 0.0989, 0.6544, 0.7891], ["O", "8c", 0.1485, 0.6206, 0.1287], ["O", "8c", 0.1517, 0.1379, 0.5842]], "relaxed_in": "AM05", "starting_structure": "a measured one from the Crystallography Open Database", "before_relaxation": {"space_group": "Ima2", "cell": {"a": 14.136, "b": 10.201, "c": 8.064}, "sites": [["K", "4b", 0.25, 0.1102, 0], ["V", "8c", 0.1285, 0.0163, 0.4576], ["I", "4b", 0.25, 0.7178, 0.2138], ["I", "8c", 0.0088, 0.2446, 0.2306], ["O", "4a", 0, 0, 0.5167], ["O", "4b", 0.25, 0.5158, 0.8722], ["O", "4b", 0.25, 0.6489, 0.4195], ["O", "8c", 0.0384, 0.1574, 0.9034], ["O", "8c", 0.0968, 0.111, 0.2551], ["O", "8c", 0.0973, 0.6564, 0.8021], ["O", "8c", 0.1522, 0.6196, 0.1287], ["O", "8c", 0.1542, 0.1411, 0.5747]]}}, "values": {"volume_Å3_per_atom": 15.09, "density_g_per_cm3": 4.23, "band_gap_eV": 1.52, "least_direct_gap_eV": 1.52, "magnetic_order": "none"}, "measured": ["Measured at an unlisted temperature: a = 14.136 Å, b = 10.201 Å and c = 8.064 Å (Sun et al., Journal of the American Chemical Society, 2011; COD 4105915). The relaxed volume is 1.4% smaller. In the measured cell, the relaxed fractional coordinates put every atom within 0.13 Å of its measured place."], "notes_on_the_results": {"notes": ["Relaxed KV₂O₄(IO₃)₃: space group Ima2, 38 atoms in the primitive cell, 15.09 Å³ per atom, 4.23 g/cm³", "Neighbours: K has 8 O at 2.78 to 3.25 Å [2 more O at 3.68 Å]. V has 6 O (1 at 1.62, 4 at 1.82 to 1.98 and 1 at 2.30 Å) [VO₆ octahedron, uneven bonds, angles 79 to 101°]. I1 and I2 have 3 O at 1.80 to 1.89 Å [IO₃ trigonal pyramid]. O1 has 2 V at 1.82 Å (158° apart). O2 has 2 V at 1.82 Å (133° apart) and 1 K at 3.25 Å. O3 has 1 I at 1.80 Å and 1 K at 2.78 Å. O4 has 1 I at 1.80 Å and 1 K at 3.13 Å. O5 has 1 I at 1.89 Å, 1 V at 1.94 Å (I–O–V 128°) and 1 K at 2.88 Å. O6 has 1 I at 1.84 Å and 1 V at 2.30 Å (I–O–V 135°). O7 has 1 I at 1.88 Å and 1 V at 1.98 Å (I–O–V 139°). O8 has 1 V at 1.62 Å and 1 K at 3.07 Å. The shortest V–V distance is 3.34 Å.", "Elemental O couldn't be calculated in AM05, so there is no formation energy.", "Magnetism: no moments survive from a start with parallel spins.", "Band gap (AM05): 1.52 eV, direct, at the zone-boundary point k = (1, 0, 0). Here k is in the reciprocal axes of the conventional cell."]}, "run_times": {"this_calculation": ["The learned potential PET-OMat, first guess at the structure, which DFT may not use (38 atoms): 9 s on 4 vCPUs (Intel Xeon).", "VASP, AM05 single point, 2 runs (38 atoms): 24 min (45 k-points) and 64 min (16 k-points, spin-polarised, light settings) on 32 vCPUs.", "The learned potential PET-OMat, finite-difference Hessian to precondition DFT's relaxation (38 atoms): 23 s on 4 vCPUs (Intel Xeon).", "VASP, AM05 relaxation (38 atoms, 16 k-points, 6 steps): 24 min on 32 vCPUs (AMD EPYC).", "VASP, AM05 single point with band energies (38 atoms, 3×3×3 k-mesh, bands at 41 k-points): 38 min on 32 vCPUs (Intel Xeon).", "Together these used 80 vCPU-hours."]}}